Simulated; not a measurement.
{"formula": "CH7F5N4Zr", "space_group": "Pnma", "property": "electric field gradients and quadrupole couplings", "method": {"name": "r²SCAN+rVV10", "program": "dft", "known_error": "In our tests on 74 crystals, 83 quadrupole couplings of various elements lay typically 10% from the measured ones, and within 25% four times in five, though small ones can be far off."}, "notes": ["The gradients are for atoms at rest. Vzz is the tensor's principal value of largest size. A coupling is the size of eQVzz/h, for the isotope's tabulated quadrupole moment Q (Stone, IAEA, INDC(NDS)-0833, 2021). A site's number counts its element's sites in the structure's order.", "Our tests had no ²H, and no ¹⁴N in a molecule. Where water or a CH₃, NH₃ or NH₄ group turns, a measured coupling is an average, and can be far smaller.", "The remaining notes are on the crystal's structure and ground state.", "The gap in r²SCAN+rVV10 is typically 20 to 30% too narrow, by our tests."], "values": {"sites": {"Zr": {"Vzz_1e21_V_per_m2": -9.03, "asymmetry": 0.77, "isotope": "91Zr", "quadrupole_coupling_size_MHz": 38.4, "highest_NQR_line_MHz": 10.6}, "C": {"Vzz_1e21_V_per_m2": 2.55, "asymmetry": 0.13}, "N1": {"Vzz_1e21_V_per_m2": -12.0, "asymmetry": 0.42, "Vzz_axis": "along b", "isotope": "14N", "quadrupole_coupling_size_MHz": 5.94, "highest_NQR_line_MHz": 5.08}, "N2": {"Vzz_1e21_V_per_m2": -8.31, "asymmetry": 0.33, "Vzz_axis": "along b", "isotope": "14N", "quadrupole_coupling_size_MHz": 4.11, "highest_NQR_line_MHz": 3.42}, "N3": {"Vzz_1e21_V_per_m2": -12.1, "asymmetry": 0.77, "Vzz_axis": "at 64° to the line to its nearest atom, an H", "isotope": "14N", "quadrupole_coupling_size_MHz": 6.0, "highest_NQR_line_MHz": 5.66}, "N4": {"Vzz_1e21_V_per_m2": -8.62, "asymmetry": 0.35, "Vzz_axis": "along b", "isotope": "14N", "quadrupole_coupling_size_MHz": 4.26, "highest_NQR_line_MHz": 3.57}, "H1": {"Vzz_1e21_V_per_m2": 3.5, "asymmetry": 0.22, "isotope": "2H", "quadrupole_coupling_size_MHz": 0.242, "highest_NQR_line_MHz": 0.195}, "H2": {"Vzz_1e21_V_per_m2": 3.56, "asymmetry": 0.17, "isotope": "2H", "quadrupole_coupling_size_MHz": 0.246, "highest_NQR_line_MHz": 0.195}, "H3": {"Vzz_1e21_V_per_m2": 3.53, "asymmetry": 0.21, "isotope": "2H", "quadrupole_coupling_size_MHz": 0.244, "highest_NQR_line_MHz": 0.196}, "H4": {"Vzz_1e21_V_per_m2": 3.3, "asymmetry": 0.2, "isotope": "2H", "quadrupole_coupling_size_MHz": 0.228, "highest_NQR_line_MHz": 0.183}, "H5": {"Vzz_1e21_V_per_m2": 3.49, "asymmetry": 0.16, "isotope": "2H", "quadrupole_coupling_size_MHz": 0.241, "highest_NQR_line_MHz": 0.19}, "H6": {"Vzz_1e21_V_per_m2": 3.52, "asymmetry": 0.17, "isotope": "2H", "quadrupole_coupling_size_MHz": 0.243, "highest_NQR_line_MHz": 0.193}, "F1": {"Vzz_1e21_V_per_m2": 4.17, "asymmetry": 0.25}, "F2": {"Vzz_1e21_V_per_m2": 3.62, "asymmetry": 0.42}, "F3": {"Vzz_1e21_V_per_m2": 4.63, "asymmetry": 0.11}, "F4": {"Vzz_1e21_V_per_m2": -1.49, "asymmetry": 0.75}}}, "structure": {"cell": {"a": 6.622, "b": 6.698, "c": 15.903}, "sites": [["Zr", "4c", 0.0704, 0.25, 0.2072], ["C", "4c", 0.1105, 0.25, 0.5546], ["N", "4c", 0.0031, 0.25, 0.6257], ["N", "4c", 0.0156, 0.25, 0.4812], ["N", "4c", 0.2922, 0.25, 0.8781], ["N", "4c", 0.3107, 0.25, 0.5593], ["H", "4c", 0.072, 0.25, 0.6826], ["H", "4c", 0.093, 0.25, 0.4267], ["H", "4c", 0.3777, 0.25, 0.6163], ["H", "4c", 0.3987, 0.25, 0.5071], ["H", "4c", 0.3629, 0.25, 0.0197], ["H", "8d", 0.241, 0.1286, 0.8463], ["F", "4c", 0.0726, 0.25, 0.0832], ["F", "4c", 0.2548, 0.25, 0.3221], ["F", "4c", 0.3798, 0.25, 0.1822], ["F", "8d", 0.0577, 0.5438, 0.2177]], "relaxed_in": "r²SCAN+rVV10", "starting_structure": "a measured one from the Crystallography Open Database"}, "ground_state": {"method": "r²SCAN+rVV10", "program": "dft", "energy_above_hull_meV_per_atom": 76, "magnetic_order": "none"}, "notes_on_the_results": {"notes": ["By Löwdin's projections, N1's p orbital along the axis of Vzz holds 1.68 electrons, and the two across it 1.16 each on average; N3's p orbital along the axis of Vzz holds 1.79 electrons, and the two across it 1.17 each on average; N4's p orbital along the axis of Vzz holds 1.69 electrons, and the two across it 1.29 each on average. These counts move charge from anions to cations, so they compare only between sites with like neighbours, and to about 0.03 electron. In our tests such counts followed large changes of a gradient, but not always those of about 10%."]}, "run_times": {"this_property": ["r²SCAN+rVV10 single point with electric field gradients (72 atoms, 60 k-points): 27 s on 16 vCPUs (AMD EPYC).", "r²SCAN+rVV10 single point (72 atoms, 60 k-points): 35 s on 16 vCPUs (AMD EPYC).", "Together these used 17 vCPU-minutes."]}}